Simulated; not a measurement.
{"formula": "Sc2RhPuO8", "space_group": "Cmmm", "property": "relaxed structure and formation energy", "method": {"name": "r²SCAN", "program": "dft", "known_error": "On compounds of Pa to Cm in our tests, with or without rVV10, it missed over 50 measured formation enthalpies by 0.07 to 0.08 eV per atom and 147 volumes by 2.2% on average."}, "notes": ["A learned potential took the relaxation's first steps, and DFT finished it. No distortion of lower symmetry was looked for, except any that an order of spins or orbitals brings, so the crystal may be unstable against one.", "The hull is built from a list of measured and predicted phases of these elements, in the same method. Most of those were relaxed by a learned potential and then loosely by DFT, which in a few left the potential's cell as it was.", "In our tests the cohesive energies of 22 transition metals missed by 0.4 eV per atom on average, and a compound carries its elements' errors in proportion.", "In our tests the cohesive energies of Th to Cm missed by up to 1 eV per atom.", "The density takes Pu's mass number as 244.", "A label such as O1 counts that element's sites, in the structure's order.", "Our list of phases has no other structure of this formula, so none was compared.", "A partly filled 5f shell has several states in r²SCAN, and a calculation can end in one that is up to 0.1 eV per atom above the lowest, with another gap and another ranking of the magnetic orders.", "The moments on plutonium are the spins alone, without the orbital moment, which opposes the spin and is usually as large or larger. The real moments on plutonium, and their order, may be quite different, or they may vanish.", "Plutonium has no stable isotope, so this crystal is radioactive.", "Its gap is called direct or indirect in the zone of the magnetic cell, which is twice as large as the crystal's primitive cell and folds its bands. r²SCAN puts the filled 5f levels of plutonium too high and the empty ones too low, so the real gap may be much wider than r²SCAN's, as it was by 1.5 to 2 eV in our tests of three dioxides.", "The calculation leaves out spin–orbit coupling, which is strong on Rh, and can change or remove the moments, and with them the order and any gap.", "r²SCAN can choose the wrong magnetic order, or give one to a crystal that really has none."], "caution": "Some of these results are doubtful; see the notes after them.", "structure": {"cell": {"a": 6.666, "b": 6.865, "c": 6.385}, "sites": [["Sc", "4k", 0, 0, 0.2388], ["Rh", "2b", 0.5, 0, 0], ["Pu", "2c", 0.5, 0, 0.5], ["O", "4g", 0.2079, 0, 0], ["O", "4h", 0.1957, 0, 0.5], ["O", "8n", 0, 0.31, 0.2413]], "relaxed_in": "r²SCAN", "before_relaxation": {"source": "a calculated one from the Alexandria database", "space_group": "Cmmm", "cell": {"a": 6.758, "b": 7.023, "c": 6.334}, "sites": [["Sc", "4k", 0, 0, 0.237], ["Rh", "2b", 0.5, 0, 0], ["Pu", "2c", 0.5, 0, 0.5], ["O", "4g", 0.2025, 0, 0], ["O", "4h", 0.1999, 0, 0.5], ["O", "8n", 0, 0.3104, 0.2474]]}}, "values": {"formation_energy_eV_per_atom": -2.65, "energy_above_hull_meV_per_atom": 94, "cohesive_energy_eV_per_atom": 5.94, "band_gap_eV": 0.23, "gap_is_direct": false, "least_direct_gap_eV": 0.31, "density_g_per_cm3": 6.42, "volume_Å3_per_atom": 12.18, "magnetic_order": "antiferromagnetic", "kind_of_order_is_decided_in_this_method": true, "net_moment_μB_per_formula_unit": 0.0, "dimensions_of_bonding": 3, "is_polar": false, "nearest_neighbours_Å": {"Rh–O": 1.95, "Pu–O": 2.03, "Sc–O": 2.06}, "neighbours": {"Sc": "6 O (2 at 2.06, 2 at 2.12 and 2 at 2.13 Å) [ScO₆ octahedron, angles 76 to 100°]", "Rh": "6 O (2 at 1.95 and 4 at 2.02 Å) [RhO₆ octahedron, angles 80 to 100°]", "Pu": "6 O (2 at 2.03 and 4 at 2.10 Å) [PuO₆ octahedron, angles 77 to 103°]", "O1": "1 Rh at 1.95 Å and 2 Sc at 2.06 Å", "O2": "1 Pu at 2.03 Å and 2 Sc at 2.12 Å", "O3": "1 Rh at 2.02 Å, 1 Pu at 2.10 Å and 1 Sc at 2.13 Å"}, "shortest_distances_of_other_pairs_Å": {"Sc–Sc": 3.05, "Rh–Pu": 3.19, "Sc–Rh": 3.67, "Sc–Pu": 3.73}, "lowest_mixture_of_other_formulas": [{"formula": "Sc2O3", "space_group": "Ia-3", "share_of_atoms": 0.417, "formation_energy_eV_per_atom": -3.857, "structure_is_from": "the Materials Project"}, {"formula": "PuO2", "space_group": "Fm-3m", "share_of_atoms": 0.25, "formation_energy_eV_per_atom": -3.581, "structure_is_from": "the Materials Project"}, {"formula": "RhO2", "space_group": "P4_2/mnm", "share_of_atoms": 0.25, "formation_energy_eV_per_atom": -0.956, "structure_is_from": "the Materials Project"}, {"formula": "O2", "space_group": "C2/m", "share_of_atoms": 0.083, "formation_energy_eV_per_atom": -0.028, "structure_is_from": "the Materials Project"}], "energy_above_that_mixture_meV_per_atom": 94}, "notes_on_the_results": {"notes": ["Through its 6 O, Sc shares edges with 2 Sc, and corners with 4 Rh and 4 Pu. Through its 6 O, Rh shares edges with 2 Pu, and corners with 8 Sc. Through its 6 O, Pu shares edges with 2 Rh, and corners with 8 Sc.", "The formation energy is relative to hcp Sc (ferromagnetic in r²SCAN, unlike the real metal; the moments lower that metal by about 40 meV per Sc atom), fcc Rh, distorted δ-Pu (not its usual form, antiferromagnetic in r²SCAN, unlike the real metal) and O₂ molecules.", "In its magnetic order, a distortion shifts atoms by up to 0.01 Å, which is averaged out in the structure that is given.", "A further run with spin–orbit coupling isn't counted, since we couldn't show that it has the same state of the electrons.", "The electrons can settle in several states here, whose bands differ. The runs for the bands were checked against the state that gives the energy, by their energy and their gap on its k-mesh.", "A further start on the same structure and k-points, with the DFT code's light search for a lower state, ended at the same energy. That search tries few states, and is no full test of this one's stability, so there may be a lower one, with other bands."]}, "run_times": {"relaxation_and_ground_state": ["The learned potential PET-OMat, first guess at the structure, which DFT may not use (12 atoms): 10 s on 4 vCPUs (AMD EPYC).", "r²SCAN single point, 7 runs (12 atoms): from 20 s (144 k-points, light settings) to 71 s (180 k-points, spin-polarised, light settings) on 4 vCPUs (Intel Xeon), summing to 5.4 min.", "r²SCAN single point, 18 runs (spin-polarised): from 12 s (24 atoms, 90 k-points, light settings) to 2.3 min (24 atoms, 320 k-points) on 16 vCPUs, summing to 17 min.", "r²SCAN relaxation, 2 runs (spin-polarised): 2.2 min (24 atoms, 72 k-points, 7 steps) and 3.2 min (12 atoms, 256 k-points, 11 steps) on 16 vCPUs (Intel Xeon).", "r²SCAN single point with band energies (24 atoms, 320 k-points, bands at 121 k-points, spin-polarised): 4.8 min on 32 vCPUs (Intel Xeon).", "r²SCAN single point with band energies, 3 runs (24 atoms, spin-polarised): from 73 s (40 k-points, bands at 13 k-points) to 5.7 min (320 k-points, bands at 121 k-points) on 16 vCPUs (Intel Xeon), summing to 11 min.", "r²SCAN+SOC single point with band energies, 2 runs (24 atoms, 40 k-points): 13 min (bands at 13 k-points) and 26 min (with a search for the band edges over many further k-points) on 16 vCPUs (Intel Xeon).", "r²SCAN single point with a light search for a lower state (24 atoms, 320 k-points, spin-polarised): 2.6 min on 16 vCPUs (AMD EPYC).", "Together these used 23 vCPU-hours."]}}